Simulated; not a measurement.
{"formula": "Y4C5", "space_group": "Pbam", "property": "surface energy and work function", "of": {"face": "(0 1 0)", "terminations": ["half a plane of Y, with C at 0.51 Å and Y at 1.02 Å beneath it as cut", "half a plane of Y, with C at 1.36 Å beneath it as cut"]}, "method": {"name": "r²SCAN on a slab", "program": "dft", "known_error": "In our r²SCAN tests, work functions were 0.2 eV too low on average and up to 0.7 (37 faces of 16 crystals), and five elements' mean surface energies within 21% of measurement; compounds' are untested."}, "notes": ["The surface stress is rough: in our test on one face of a metal, it went from 0.8 to 1.9 N/m with the mesh and the thickness.", "The cut leaves half of one plane on each side, and a face that ends in a whole plane can have very different values.", "The cut breaks 20.7 Y–Y (3.37 to 3.53 Å) and 18.6 Y–C (2.41 to 2.71 Å) bonds per nm², for the two new faces together.", "The slab's two sides differ, so its energy and stress are their means, and any pair of numbers is in the order of the terminations.", "The slab is bare and stoichiometric. A learned potential (PET-OMat) chose its cut and starting positions, from which r²SCAN relaxed it, with its middle held. A reconstruction may have been missed, and no other thickness was tried."], "structure": {"cell": {"a": 6.592, "b": 11.964, "c": 3.673}, "sites": [["Y", "4g", 0.1067, 0.1957, 0], ["Y", "4h", 0.2434, 0.9574, 0.5], ["C", "2a", 0, 0, 0], ["C", "4h", 0.0991, 0.656, 0.5], ["C", "4h", 0.1388, 0.7645, 0.5]], "relaxed_in": "r²SCAN", "starting_structure": "a calculated one from the Materials Project", "slab": {"atoms": 36, "thickness_A": 12.0, "surface_cell": {"a": 3.67, "b": 13.18, "gamma": 90.0}}}, "values": {"mean_surface_energy_J_per_m2": 1.83, "work_function_eV": [3.22, 2.85], "mean_tensile_surface_stress_averaged_over_directions_N_per_m": 0.3, "outer_atoms_move_out_from_slab_middle_A": [{"Y": -0.12}, {"Y": -0.1}]}, "ground_state": {"method": "r²SCAN", "program": "dft", "energy_above_hull_meV_per_atom": 0, "magnetic_order": "none"}, "notes_on_the_results": {"notes": ["Another cut of this face gives 1.6 J/m², as the mean of its two sides."]}, "run_times": {"this_property": ["The learned potential PET-OMat, first guess at the structure, which DFT may not use (18 atoms): 12 s on 4 vCPUs (AMD EPYC).", "The learned potential PET-OMat, screening and relaxations of candidate slabs, 4 runs: from 84 s (at most 112 atoms, 1 face) to 9.5 min (at most 112 atoms, 14 faces) on 16 vCPUs (AMD EPYC), summing to 22 min.", "r²SCAN relaxation in a fixed cell, 4 runs (cell with vacuum): from 84 s (18 atoms, 60 k-points, 8 steps) to 5.8 min (36 atoms, 30 k-points, 13 steps) on 16 vCPUs (AMD EPYC), summing to 14 min.", "r²SCAN single point, 8 runs: from 12 s (18 atoms, 750 k-points) to 65 s (36 atoms, 75 k-points, cell with vacuum) on 16 vCPUs (AMD EPYC), summing to 3.8 min.", "Together these used 10 vCPU-hours.", "These runs were for 4 cuts of its faces together."]}}